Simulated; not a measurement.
{"formula": "CoIr3Ga4", "space_group": "I4/mmm", "property": "Bader charges", "method": {"name": "r²SCAN, with Bader's analysis of the density", "program": "our DFT code", "known_error": "In our tests on over 100 crystals, our DFT code's and VASP's mean charges of an element differed by 0.01 e in the median, and by about 0.3 e at most, in perchlorates, where our DFT code's match a calculation with all the electrons."}, "notes": ["Sites are numbered by element in the order of the structure's list, and are given only where an element's atoms differ by 0.05 e or more.", "A Bader charge is not an oxidation state: in a salt it's usually smaller, and in an alloy it also counts how the atoms share the space.", "Our own script averages the atoms' charges, and gives any maximum of the density on a bond between two like atoms of a non-metal or metalloid to those atoms.", "Electrons between the atoms, as in an electride, count as an atom's unless the density has a maximum there.", "The values leave out spin–orbit coupling.", "The remaining notes are on the crystal's structure and ground state.", "r²SCAN puts the magnetic metals Cr, Fe and Co too low in energy beside many of their compounds, so one that has been made can seem unstable, most of all where that element is among its competing phases.", "r²SCAN can give a metal moments that are too large, or that the real one lacks, and can choose the wrong order."], "values": {"mean_charges_e": {"Co": 0.04, "Ir": -1.04, "Ga": 0.77}, "charges_of_unlike_sites_e": {"Ir1": -1.25, "Ir2": -0.93}, "mean_basin_volumes_Å3": {"Co": 11.6, "Ir": 18.4, "Ga": 10.2}}, "structure": {"cell": {"a": 4.208, "c": 12.173}, "sites": [["Co", "2a", 0, 0, 0], ["Ir", "2b", 0, 0, 0.5], ["Ir", "4e", 0, 0, 0.2478], ["Ga", "8g", 0, 0.5, 0.1214]], "relaxed_in": "r²SCAN", "starting_structure": "a calculated one from the Alexandria database"}, "ground_state": {"method": "r²SCAN", "program": "our DFT code", "energy_above_hull_meV_per_atom": 35, "magnetic_order": "antiferromagnetic"}, "run_times": {"this_property": ["Our DFT code, r²SCAN single point with Bader charges (16 atoms, 400 k-points, spin-polarised): 61 s on 16 vCPUs (AMD EPYC)."]}}